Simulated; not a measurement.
{"formula": "Ti4Fe5Al", "space_group": "P4/mmm", "property": "magnetic ground state among collinear orders", "method": {"name": "r²SCAN", "program": "dft", "known_error": "On metals of V to Ni other than oxides and halides in our tests, it told rightly whether a magnet has a net moment or is an antiferromagnet in 82 of 96, made strong magnets' net moments 14% too large on average, and gave moments to 13 of 22 that have no magnetic order. Its competing phases and elements may have used any of our builds. Put on one zero, their energies agreed within 0.13 meV per atom in nine of ten, but about one magnetic run in fifty ended in another state."}, "notes": ["r²SCAN puts the magnetic metals Cr, Fe and Co too low in energy beside many of their compounds, so one that has been made can seem unstable, most of all where that element is among its competing phases."], "values": {"magnetic_order": "none", "kind_of_order_is_decided_in_this_method": true, "net_moment_μB_per_formula_unit": 0.0}, "structure": {"cell": {"a": 2.924, "c": 14.538}, "sites": [["Ti", "2g", 0, 0, 0.102], ["Ti", "2g", 0, 0, 0.306], ["Fe", "1c", 0.5, 0.5, 0], ["Fe", "2h", 0.5, 0.5, 0.2003], ["Fe", "2h", 0.5, 0.5, 0.4005], ["Al", "1b", 0, 0, 0.5]], "relaxed_in": "r²SCAN", "starting_structure": "a calculated one from the Alexandria database"}, "ground_state": {"method": "r²SCAN", "program": "dft", "energy_above_hull_meV_per_atom": 50}, "notes_on_the_results": {"notes": ["This is the lowest state found from 17 collinear starts. With the two compared states relaxed and with the full k-points, the best magnetic state is ferrimagnetic, with moments of up to 2.1 μB, and lies 49 meV per Fe higher."]}}